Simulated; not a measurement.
{"formula": "La3Cu4Ge4", "space_group": "Immm", "property": "Bader charges", "method": {"name": "r²SCAN, with Bader's analysis of the density", "program": "our DFT code", "known_error": "In our tests on over 100 crystals, our DFT code's and VASP's mean charges of an element differed by 0.01 e in the median, and by about 0.3 e at most, in perchlorates, where our DFT code's match a calculation with all the electrons."}, "notes": ["Sites are numbered by element in the order of the structure's list, and are given only where an element's atoms differ by 0.05 e or more.", "A Bader charge is not an oxidation state: in a salt it's usually smaller, and in an alloy it also counts how the atoms share the space.", "Our own script averages the atoms' charges, and gives any maximum of the density on a bond between two like atoms of a non-metal or metalloid to those atoms.", "Electrons between the atoms, as in an electride, count as an atom's unless the density has a maximum there."], "structure": {"cell": {"a": 4.286, "b": 4.255, "c": 24.399}, "sites": [["La", "2a", 0, 0, 0], ["La", "4j", 0.5, 0, 0.3467], ["Cu", "4i", 0, 0, 0.2499], ["Cu", "4j", 0.5, 0, 0.0972], ["Ge", "4i", 0, 0, 0.4478], ["Ge", "4j", 0.5, 0, 0.1964]], "relaxed_in": "r²SCAN", "starting_structure": "a calculated one from the Open Quantum Materials Database"}, "values": {"mean_charges_e": {"La": 1.53, "Cu": -0.33, "Ge": -0.81}, "charges_of_unlike_sites_e": {"Cu1": -0.21, "Cu2": -0.46, "Ge1": -0.92, "Ge2": -0.71}, "mean_basin_volumes_Å3": {"La": 22.3, "Cu": 16.5, "Ge": 22.4}}, "ground_state": {"method": "r²SCAN", "program": "our DFT code", "energy_above_hull_meV_per_atom": 0, "magnetic_order": "none"}, "run_times": {"this_property": ["Our DFT code, r²SCAN single point with Bader charges (11 atoms, 400 k-points): 51 s on 4 vCPUs (AMD EPYC)."]}}